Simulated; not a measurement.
{"formula": "Ag2AsPS4", "space_group": "P1", "property": "Bader charges", "method": {"name": "r²SCAN+rVV10, with Bader's analysis of the density", "program": "our DFT code", "known_error": "In our tests on over 100 crystals, our DFT code's and VASP's mean charges of an element differed by 0.01 e in the median, and by about 0.3 e at most, in perchlorates, where our DFT code's match a calculation with all the electrons."}, "notes": ["Sites are numbered by element in the order of the structure's list, and are given only where an element's atoms differ by 0.05 e or more.", "A Bader charge is not an oxidation state: in a salt it's usually smaller, and in an alloy it also counts how the atoms share the space.", "Our own script averages the atoms' charges, and gives any maximum of the density on a bond between two like atoms of a non-metal or metalloid to those atoms.", "The remaining notes are on the crystal's structure and ground state.", "r²SCAN+rVV10 puts Cu's and Ag's filled d levels too high, so such a compound's gap is typically 0.6 to 1.1 eV too narrow, and can close."], "caution": "The crystal's structure or ground state is in some doubt; see the notes after the results.", "structure": {"cell": {"a": 5.566, "b": 5.547, "c": 5.979, "alpha": 91.21, "beta": 91.52, "gamma": 98.86}, "sites": [["Ag", "1a", 0, 0, 0], ["Ag", "1a", -0.0193, 1.0063, 0.497], ["As", "1a", 0.3631, 0.6145, 0.8093], ["P", "1a", 0.5843, 0.3532, 0.311], ["S", "1a", 0.2529, 0.4004, 0.1273], ["S", "1a", 0.3931, 0.2526, 0.6141], ["S", "1a", 0.6231, 0.9923, 0.2357], ["S", "1a", 0.975, 0.6401, 0.7444]], "relaxed_in": "r²SCAN+rVV10", "starting_structure": "a calculated one from the Alexandria database"}, "values": {"mean_charges_e": {"Ag": 0.41, "As": 0.86, "P": 0.88, "S": -0.64}, "charges_of_unlike_sites_e": {"S1": -0.59, "S2": -0.6, "S3": -0.71, "S4": -0.66}, "mean_basin_volumes_Å3": {"Ag": 21.9, "As": 20.6, "P": 18.9, "S": 24.7}}, "ground_state": {"method": "r²SCAN+rVV10", "program": "our DFT code", "energy_above_hull_meV_per_atom": 108, "magnetic_order": "none"}, "notes_on_the_results": {"notes": ["The remaining notes are on the crystal's structure and ground state.", "The crystal's relaxation moved far from the starting structure."]}, "run_times": {"this_property": ["Our DFT code, r²SCAN+rVV10 single point with Bader charges (8 atoms, 200 k-points): 16 s on 16 vCPUs (AMD EPYC)."]}}